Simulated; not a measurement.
{"formula": "Cs3Rb3Bi2", "space_group": "P3m1", "property": "spin–orbit splittings at the band edges", "method": {"name": "r²SCAN with spin–orbit coupling", "program": "dft", "known_error": "In our tests on 11 semiconductors with no atom heavier than tellurium, r²SCAN's split-off energies were typically 5% under the measured ones (in Carrier and Wei, arXiv:cond-mat/0403409), while its gaps are usually too narrow, and its spin splittings have had only one test against measurement (Sakano et al., arXiv:1205.3005)."}, "notes": ["The bands, and so the gap, were made self-consistent with spin–orbit coupling, with no atom moved.", "The remaining notes are on the crystal's structure and ground state.", "Without spin–orbit coupling, the gap in r²SCAN+rVV10 of a compound of Pb, Bi or Po can be far wider than the real one, as it is in PbTe and Bi₂Te₃.", "With spin–orbit coupling a gap in r²SCAN+rVV10 is usually too narrow, so it needn't be nearer the real one than the gap without."], "values": {"r²SCAN_gap_without_the_coupling_eV": 0.22, "r²SCAN_gap_with_the_coupling_eV": 0.0}, "structure": {"cell": {"a": 6.455, "c": 11.768}, "sites": [["Cs", "1a", 0, 0, 0], ["Cs", "1a", 0, 0, 0.3309], ["Cs", "1b", "1/3", "2/3", 0.5002], ["Rb", "1b", "1/3", "2/3", 0.8335], ["Rb", "1c", "2/3", "1/3", 0.156], ["Rb", "1c", "2/3", "1/3", 0.6706], ["Bi", "1a", 0, 0, 0.6688], ["Bi", "1b", "1/3", "2/3", 0.1615]], "relaxed_in": "r²SCAN+rVV10", "starting_structure": "a calculated one from the Open Quantum Materials Database"}, "ground_state": {"method": "r²SCAN+rVV10", "program": "dft", "energy_above_hull_meV_per_atom": 25, "magnetic_order": "none"}, "notes_on_the_results": {"notes": ["With the coupling any gap is under 0.05 eV in this functional, so there are no band edges to tell of.", "HSE06 with the coupling keeps a gap, of 0.05 eV.", "The remaining notes are on the crystal's structure and ground state.", "Spin–orbit coupling takes the ground state's density of states at the Fermi level from 0.00 to 0.88 per eV per atom."]}, "run_times": {"this_property": ["r²SCAN single point, 2 runs (8 atoms): 6 s (36 k-points) and 24 s (144 k-points) on 4 vCPUs.", "r²SCAN single point with band energies (8 atoms, 75 k-points, bands at 68 k-points): 16 s on 16 vCPUs (Intel Xeon).", "r²SCAN single point with band energies (8 atoms, 75 k-points, bands at 21 k-points): 12 s on 4 vCPUs (AMD EPYC).", "r²SCAN+SOC single point with band energies (8 atoms, 75 k-points, with a search for the band edges over many further k-points): 41 s on 16 vCPUs (Intel Xeon).", "Together these used 18 vCPU-minutes."]}}